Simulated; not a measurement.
{"formula": "Sc2Mg3Pd4", "space_group": "P-3m1", "property": "Bader charges", "method": {"name": "r²SCAN, with Bader's analysis of the density", "program": "our DFT code", "known_error": "In our tests on over 100 crystals, our DFT code's and VASP's mean charges of an element differed by 0.01 e in the median, and by about 0.3 e at most, in perchlorates, where our DFT code's match a calculation with all the electrons."}, "notes": ["Sites are numbered by element in the order of the structure's list, and are given only where an element's atoms differ by 0.05 e or more.", "A Bader charge is not an oxidation state: in a salt it's usually smaller, and in an alloy it also counts how the atoms share the space.", "Our own script averages the atoms' charges, and gives any maximum of the density on a bond between two like atoms of a non-metal or metalloid to those atoms.", "Electrons between the atoms, as in an electride, count as an atom's unless the density has a maximum there."], "values": {"mean_charges_e": {"Sc": 1.58, "Mg": 1.5, "Pd": -1.91}, "charges_of_unlike_sites_e": {"Mg1": 1.56, "Mg2": 1.46, "Pd1": -2.13, "Pd2": -1.7}, "mean_basin_volumes_Å3": {"Sc": 11.0, "Mg": 6.5, "Pd": 28.6}}, "structure": {"cell": {"a": 4.55, "c": 8.694}, "sites": [["Sc", "2d", "1/3", "2/3", 0.209], ["Mg", "1a", 0, 0, 0], ["Mg", "2d", "1/3", "2/3", 0.5767], ["Pd", "2c", 0, 0, 0.3335], ["Pd", "2d", "1/3", "2/3", 0.8897]], "relaxed_in": "r²SCAN", "starting_structure": "a calculated one from the Alexandria database"}, "ground_state": {"method": "r²SCAN", "program": "our DFT code", "energy_above_hull_meV_per_atom": 40, "magnetic_order": "none"}, "run_times": {"this_property": ["Our DFT code, r²SCAN single point with Bader charges (9 atoms, 726 k-points): 21 s on 4 vCPUs (AMD EPYC)."]}}